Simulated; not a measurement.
{"formula": "BaSbSe2F", "space_group": "P-1", "property": "surface energy and band edges", "of": {"face": "(0 1 2)", "termination": "SbSe (out of SbSe2), with Se (out of SbSe2) at 1.32 Å and Ba at 1.61 Å beneath it as cut"}, "method": {"name": "r²SCAN+rVV10 on a slab, with HSE06 for the band edges that are marked so", "program": "dft", "known_error": "In our tests on ten faces, ionisation energies were on average 0.4 eV off in HSE06 and 0.8 in r²SCAN, and up to 1.1 and 1.7 too low (MgO), and seven faces' affinities 0.3 and 0.4 eV off on average, and up to 0.9 and 1.2; the surface energy is untested."}, "notes": ["Layers, chains or molecules can stay where the learned potential left them, with forces under the limit, so the outer atoms' moves are unsure.", "The cut isn't flat, but goes round some atoms.", "The slab is bare and stoichiometric. A learned potential (PET-OMat) chose its cut and starting positions, from which r²SCAN+rVV10 relaxed it, with its middle held. A reconstruction may have been missed.", "The values leave out spin–orbit coupling.", "The remaining notes are on the crystal's structure and ground state.", "The gap in r²SCAN+rVV10 is typically 20 to 30% too narrow, by our tests."], "structure": {"cell": {"a": 6.23, "b": 6.332, "c": 13.815, "alpha": 85.1, "beta": 85.35, "gamma": 89.83}, "sites": [["Ba", "2i", 0.228, 0.476, 0.1078], ["Ba", "2i", 0.272, 0.0154, 0.8935], ["Sb", "2i", 0.2351, 0.9694, 0.3745], ["Sb", "2i", 0.2696, 0.621, 0.6253], ["Se", "2i", 0.1554, 0.3748, 0.3823], ["Se", "2i", 0.2114, 0.957, 0.1945], ["Se", "2i", 0.2876, 0.5282, 0.8044], ["Se", "2i", 0.3372, 0.03, 0.6284], ["F", "2i", -0.0001, 0.7511, 0.0016], ["F", "2i", 0.5003, 0.746, 0.0018]], "relaxed_in": "r²SCAN+rVV10", "starting_structure": "a measured one from the Crystallography Open Database", "slab": {"atoms": 100, "thickness_A": 24.3, "surface_cell": {"a": 6.23, "b": 17.93, "gamma": 93.5}}}, "values": {"surface_energy_J_per_m2": 0.37, "ionisation_energy_eV": 5.23, "electron_affinity_eV": 3.81, "ionisation_energy_hse06_eV": 5.52, "electron_affinity_hse06_eV": 3.64, "gap_at_face_eV": 1.42, "tensile_surface_stress_averaged_over_directions_N_per_m": 0.1, "outer_atoms_move_out_from_slab_middle_A": {"Sb": -0.07, "Se": -0.04}}, "ground_state": {"method": "r²SCAN+rVV10", "program": "dft", "energy_above_hull_meV_per_atom": 0, "magnetic_order": "none"}, "notes_on_the_results": {"notes": ["The cut breaks 3.6 Ba–F (2.67 Å) and 3.6 Ba–Se (3.36 to 3.37 Å) bonds per nm², for the two new faces together."]}, "run_times": {"this_property": ["The learned potential PET-OMat, first guess at the structure, which DFT may not use (20 atoms): 13 s on 4 vCPUs (AMD EPYC).", "The learned potential PET-OMat, screening and relaxations of candidate slabs, 3 runs (at most 128 atoms): from 84 s (1 face) to 6.3 min (15 faces) on 16 vCPUs (AMD EPYC), summing to 10 min.", "r²SCAN+rVV10 relaxation in a fixed cell (20 atoms, 9 k-points, cell with vacuum, 6 steps): 4 s on one H100 GPU.", "r²SCAN+rVV10 single point, 2 runs (20 atoms): 18 s (32 k-points) and 41 s (16 k-points, cell with vacuum) on 4 vCPUs (AMD EPYC 9R45).", "r²SCAN+rVV10 relaxation in a fixed cell, 5 runs (cell with vacuum): from 24 s (40 atoms, 9 k-points, 2 steps) to 86 s (100 atoms, 3 k-points, 5 steps) on 16 vCPUs (AMD EPYC), summing to 4.9 min.", "r²SCAN+rVV10 single point, 9 runs: from 11 s (20 atoms, 40 k-points) to 2.4 min (100 atoms, 8 k-points, cell with vacuum) on 16 vCPUs, summing to 6.6 min.", "r²SCAN+rVV10 single point (20 atoms, 4 k-points, cell with vacuum): 16 s on 4 vCPUs (AMD EPYC).", "r²SCAN+rVV10 single point with band energies, 4 runs: from 13 s (20 atoms, 36 k-points, bands at 1 k-point) to 4.7 min (100 atoms, 8 k-points, bands at 17 k-points, cell with vacuum) on 16 vCPUs (AMD EPYC), summing to 8.0 min.", "r²SCAN+rVV10 single point with band energies (20 atoms, 16 k-points, bands at 1 k-point): 18 s on 4 vCPUs (AMD EPYC).", "HSE06 single point with band energies (20 atoms, 24 k-points, bands at 6 k-points): 45 s on 32 vCPUs (AMD EPYC).", "HSE06 single point, 3 runs (cell with vacuum): from 28 s (20 atoms, 4 k-points) to 1.8 min (60 atoms, 2 k-points) on 16 vCPUs, summing to 3.5 min.", "Together these used 9.4 vCPU-hours and 4 s of an H100.", "These runs were for 3 cuts of its faces together."]}}